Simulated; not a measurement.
{"formula": "CaIr3Sn7", "space_group": "R-3c", "property": "Mössbauer parameters", "of": {"nucleus": "119Sn"}, "method": {"name": "r²SCAN", "program": "dft", "known_error": "In our tests its isomer shifts missed 27 measured ones by 0.12 mm/s on average, and its splittings were typically a quarter off, and too large for tin(II)."}, "notes": ["The parameters are for atoms at rest. Velocities are for the γ ray of 23.87 keV. The splitting has the sign of eQVzz, for the excited level's tabulated quadrupole moment Q of −132 mb (Stone, IAEA, INDC(NDS)-0833, 2021). A site's number counts its element's sites in the structure's order.", "The isomer shift is against CaSnO₃ or SnO₂, from the density at the nucleus by a straight line that is fitted to the measured shifts of 27 sites. How well it ranks similar crystals hasn't been tested.", "Spin–orbit coupling is left out, which can move the gradients at and beside Ir and Sn. In our tests it moved some heavy elements' by next to nothing, and Bi's in Bi₂Se₃ by over half.", "The remaining notes are on the crystal's structure and ground state.", "r²SCAN puts grey tin, the reference for Sn, about 0.1 eV per atom too far below white tin, the metal (against the real difference in Mehl et al., arXiv:2010.07168). So a metal's formation energy can be about 0.1 eV too high for each Sn atom, as our fit to measured intermetallics also finds, with a wide scatter. That changes its energy above the hull only where elemental Sn is a competing phase."], "structure": {"cell": {"a": 8.511, "c": 22.496}, "sites": [["Ca", "6b", 0, 0, 0], ["Ir", "18e", 0.3198, 0, 0.25], ["Sn", "6a", 0, 0, 0.25], ["Sn", "36f", 0.0168, 0.2182, 0.1363]], "relaxed_in": "r²SCAN", "starting_structure": "a guess, made by putting other elements into another crystal's structure, and relaxing or resizing it with learned potentials"}, "values": {"sites": {"Sn1": {"isomer_shift_mm_per_s": 1.8, "quadrupole_splitting_mm_per_s": -1.31, "Vzz_1e21_V_per_m2": 15.8, "asymmetry": 0, "Vzz_axis": "along c"}, "Sn2": {"isomer_shift_mm_per_s": 1.92, "quadrupole_splitting_mm_per_s": -1.54, "Vzz_1e21_V_per_m2": 18.2, "asymmetry": 0.35, "Vzz_axis": "at 90° to its shortest bond (to Ir)"}}, "mean_isomer_shift_mm_per_s": 1.91}, "ground_state": {"method": "r²SCAN", "program": "dft", "energy_above_hull_meV_per_atom": 44, "magnetic_order": "none"}, "notes_on_the_results": {"notes": ["By Löwdin's projections, Sn1's valence shell holds 1.40 s and 2.58 p electrons, of which the p orbital along the axis of Vzz holds 0.75 electrons, and the two across it 0.91 each on average; Sn2's valence shell holds 1.42 s and 2.64 p electrons, of which the p orbital along the axis of Vzz holds 0.74 electrons, and the two across it 0.95 each on average. These counts move charge from anions to cations, so they compare only between sites with like neighbours, and to about 0.03 electron. In our tests such counts followed large changes of a gradient, but not always those of about 10%. In a few test crystals an s electron was worth about +3.6 mm/s of shift, and a p electron −0.4."]}, "run_times": {"this_property": ["r²SCAN single point with electric field gradients, 2 runs (22 atoms): 25 s (6×6×6 k-mesh) and 34 s (432 k-points) on 16 vCPUs (Intel Xeon).", "r²SCAN single point (22 atoms, 6×6×6 k-mesh): 40 s on 16 vCPUs (Intel Xeon).", "Together these used 26 vCPU-minutes."]}}